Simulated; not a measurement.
{"formula": "LaCrO4", "space_group": "P2_1/c", "property": "band gap and magnetic moments under pressure", "method": {"name": "r²SCAN+U (U = 1 eV on Cr), from cells of slightly less and more volume with the shape and atoms relaxed, at 0 K", "program": "dft", "known_error": "In our tests of r²SCAN on nine mostly stiff crystals without moments, the gap's dE/d ln V was on average 1.0 eV from the measured one and its dE/dP 7 meV per GPa, though a soft crystal's error per GPa can be many times that, and those tests say nothing of a magnet's slopes."}, "notes": ["The remaining notes are on the crystal's structure and ground state.", "r²SCAN+U can choose the wrong magnetic order, or give one to a crystal that really has none."], "caution": "Some of these results are doubtful; see the notes after them.", "values": {"gap_slope_with_pressure_meV_per_GPa": 5.0, "gap_slope_with_log_volume_eV": -0.52, "least_direct_gap_slope_with_log_volume_eV": null, "log_moment_slope_with_log_volume": 0.23, "hydrostatic_bulk_modulus_GPa": 105}, "structure": {"cell": {"a": 6.687, "b": 7.224, "c": 8.348, "beta": 125.25}, "sites": [["La", "4e", 0.1793, 0.1566, 0.2819], ["Cr", "4e", 0.3101, 0.6659, 0.1962], ["O", "4e", 0.1005, 0.661, 0.6081], ["O", "4e", 0.181, 0.0004, 0.7543], ["O", "4e", 0.342, 0.6146, 0.0143], ["O", "4e", 0.3949, 0.2104, 0.1212]], "relaxed_in": "r²SCAN+U (U = 1 eV on Cr)", "starting_structure": "a calculated one from the Materials Project"}, "ground_state": {"method": "r²SCAN+U", "program": "dft", "energy_above_hull_meV_per_atom": 0, "band_gap_eV": 0.56, "magnetic_order": "ferromagnetic", "kind_of_order_is_decided_in_this_method": false}, "notes_on_the_results": {"notes": ["With 2% less and more volume (steps of 0.02 in ln V), and the shape and atoms relaxed, in the same magnetic order, the pressure changes by +2.22 and −2.00 GPa, which is a bulk modulus of 105 GPa. Each 1% of volume changes a by 0.24%, b by 0.34% and c by 0.34%, and the angles too.", "The r²SCAN+U gap changes by +10 meV when squeezed and by −10 meV when stretched, so dE/d ln V is −0.52 eV and dE/dP is 5.0 meV per GPa.", "The least direct gap changes by −21 meV when squeezed and by 0 meV when stretched. Those make no single slope. The squeezed side alone gives a dE/d ln V of 1.06 eV and the stretched side 0.00, and neither counts as a result.", "The integral of the spin density's size, which is 0.21 μB per atom, changes by −0.45% when squeezed and by +0.47% when stretched, so d ln m/d ln V is 0.23. The net moment doesn't change.", "A slope of under 1 eV in the volume is within the method's error, so even its sign is unsure.", "The remaining notes are on the crystal's structure and ground state.", "The magnetic order is undecided, since the lowest states are too close to rank with confidence.", "In our tests on oxides of tetravalent or pentavalent Cr, so narrow a gap in r²SCAN with a U was typically a quarter of HSE06's. So it may be several times too narrow, though the only one that we could set against measurement was too wide."]}, "run_times": {"this_property": ["r²SCAN+U relaxation in a fixed cell, 7 runs (24 atoms, 126 k-points, spin-polarised): from 40 s (2 steps) to 84 s (5 steps) on 16 vCPUs (AMD EPYC), summing to 7.2 min.", "r²SCAN+U single point with band energies, 3 runs (24 atoms, 126 k-points, spin-polarised): from 35 s (bands at 60 k-points) to 38 s (bands at 59 k-points) on 16 vCPUs (AMD EPYC), summing to 1.8 min.", "Together these used 2.4 vCPU-hours."]}}